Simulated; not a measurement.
{"formula": "Ti4GeTe8", "space_group": "R3m", "property": "band gap", "method": {"name": "HSE06, without phonons or spin–orbit coupling", "program": "dft", "known_error": "In our tests HSE06 left no gap in two magnets that are measured to have one of about 1 eV or more."}, "notes": ["The calculation keeps the crystal's symmetry, so it could miss a gap that needs orbitals or charges to order, or atoms to pair.", "The remaining notes are on the crystal's structure and ground state.", "r²SCAN+rVV10 can give a metal moments that are too large, or that the real one lacks, and can choose the wrong order."], "caution": "The crystal's structure or ground state is in some doubt; see the notes after the results.", "structure": {"cell": {"a": 7.95, "c": 19.599}, "sites": [["Ti", "3a", 0, 0, 0], ["Ti", "9b", 0.1382, 0.8618, 0.8485], ["Ge", "3a", 0, 0, 0.3808], ["Te", "3a", 0, 0, 0.2438], ["Te", "3a", 0, 0, 0.7513], ["Te", "9b", 0.1537, 0.8463, 0.0998], ["Te", "9b", 0.1612, 0.8388, 0.5983]], "relaxed_in": "r²SCAN+rVV10", "starting_structure": "a calculated one from the Open Quantum Materials Database"}, "values": {"band_gap_eV": 0.0, "sizes_of_the_largest_moments_within_atomic_spheres_μB": {"Ti": 0.91}}, "ground_state": {"method": "r²SCAN+rVV10", "program": "dft", "energy_above_hull_meV_per_atom": 69, "band_gap_eV": 0.0, "band_gap_with_spin_orbit_eV": 0.0, "magnetic_order": "antiferromagnetic"}, "notes_on_the_results": {"notes": ["The bands touch, cross or nearly do, so any gap is under 0.05 eV.", "The band edges aren't followed once the gap has closed, so how far the bands overlap or have crossed is unknown.", "The remaining notes are on the crystal's structure and ground state.", "The crystal's relaxation began in space group F-43m with 13 atoms in the primitive cell, and didn't keep that symmetry.", "The pattern of the opposed spins is in doubt, since the order that was lowest in rougher runs seems to lack a change of structure by which the ground state gained."]}, "run_times": {"this_property": ["HSE06 single point with band energies, 6 runs (26 atoms, 16 k-points, spin-polarised): from 95 s (bands at 4 k-points) to 16 min (bands at 15 k-points) on 32 vCPUs, summing to 49 min.", "PBEsol+U single point, 6 runs (26 atoms, 4 k-points, spin-polarised): 11 to 30 s each on 4 vCPUs, summing to 2.4 min.", "PBEsol+U search for the lowest filling of the orbitals (26 atoms, 4 k-points, spin-polarised, light settings): 5.6 min on 4 vCPUs (AMD EPYC).", "Together these used 26 vCPU-hours."]}}